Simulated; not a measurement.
{"formula": "Mg2AgZn3", "space_group": "Fmmm", "property": "Bader charges", "method": {"name": "r²SCAN, with Bader's analysis of the density", "program": "our DFT code", "known_error": "In our tests on over 100 crystals, our DFT code's and VASP's mean charges of an element differed by 0.01 e in the median, and by about 0.3 e at most, in perchlorates, where our DFT code's match a calculation with all the electrons."}, "notes": ["Sites are numbered by element in the order of the structure's list, and are given only where an element's atoms differ by 0.05 e or more.", "A Bader charge is not an oxidation state: in a salt it's usually smaller, and in an alloy it also counts how the atoms share the space.", "Our own script averages the atoms' charges, and gives any maximum of the density on a bond between two like atoms of a non-metal or metalloid to those atoms.", "Electrons between the atoms, as in an electride, count as an atom's unless the density has a maximum there."], "structure": {"cell": {"a": 5.948, "b": 8.863, "c": 15.352}, "sites": [["Mg", "8f", 0.25, 0.25, 0.25], ["Mg", "8g", 0.2491, 0, 0], ["Ag", "8i", 0, 0, 0.1666], ["Zn", "8i", 0, 0, 0.3365], ["Zn", "16m", 0, 0.2455, 0.4183]], "relaxed_in": "r²SCAN", "starting_structure": "a calculated one from the Alexandria database"}, "values": {"mean_charges_e": {"Mg": 1.57, "Ag": -1.2, "Zn": -0.65}, "charges_of_unlike_sites_e": {"Zn1": -0.6, "Zn2": -0.68}, "mean_basin_volumes_Å3": {"Mg": 6.3, "Ag": 26.1, "Zn": 20.8}}, "ground_state": {"method": "r²SCAN", "program": "our DFT code", "energy_above_hull_meV_per_atom": 62, "magnetic_order": "none"}, "notes_on_the_results": {"notes": ["The remaining notes are on the crystal's structure and ground state.", "The crystal lies 62 meV per atom above another structure of this formula, one from Alexandria in space group R-3m."]}, "run_times": {"this_property": ["Our DFT code, r²SCAN single point with Bader charges (12 atoms, 504 k-points): 19 s on 16 vCPUs (AMD EPYC)."]}}